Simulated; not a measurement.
{"formula": "Zn2Ti3O8", "space_group": "P4_332", "property": "point defect", "of": {"defect": "interstitial Zn"}, "method": {"name": "HSE06 supercell at one k-point, with the atoms held where r²SCAN left them after a search in PBEsol, and corrected for its size", "program": "VASP 6.6.1, with our DFT code for the band gap and the permittivities, and pydefect 0.10.1 for the correction", "known_error": "This sort of defect wasn't checked systematically, but donors' levels deeper than 0.1 eV were 0.3 eV from measured ones on average, and anion vacancies' 0.5 eV."}, "notes": ["Charges from +2 to 0 were calculated, in a supercell of 104 atoms whose images lie 11.8 Å apart. There, at one mean-value k-point, away from Γ, VASP relaxed six defect structures with PBEsol, and then, with r²SCAN, the best at each charge that the defect held. A relaxation stops, often at its first step in the second functional, once it is predicted to gain under 4 meV more in the first or 8 meV in the second, and that gain is counted. One that runs out of steps may have up to 50 meV left. The size correction (after Kumagai and Oba) uses a static permittivity of 23.", "Each charge's spin was chosen at a k-point that splits degenerate levels, and in PBEsol unless another came close there, so a higher one may be the true one. Only its likeliest places were calculated, so a lower one may have been missed. Only the nearest neighbours are listed, so longer bonds may be left out.", "In such a compound of Ti, HSE06's gap may be too wide as well as too narrow, and the levels' depths err with it.", "The remaining notes are on the crystal's structure and ground state.", "In a wide-gap oxide of Ti, V, Nb, Ta, Mo or W, the gap in r²SCAN is typically 0 to 15% below the measured edge of absorption, by our tests."], "caution": "Some of these results are doubtful; see the notes after them.", "values": {"host_band_gap_eV": 4.42, "stable_charges": [2, 1, 0], "further_charges_may_be_stable": true, "transition_levels": [{"charges": "+2/+1", "above_valence_band_eV": 3.78, "below_conduction_band_eV": 0.64}, {"charges": "+1/0", "above_valence_band_eV": null, "below_conduction_band_eV": null}]}, "structure": {"cell": {"a": 8.375}, "sites": [["Zn", "8c", 0.2565, 0.2565, 0.2565], ["Ti", "12d", 0.125, 0.3628, 0.8872], ["O", "8c", 0.3916, 0.3916, 0.3916], ["O", "24e", 0.1071, 0.1397, 0.3911]], "relaxed_in": "r²SCAN", "starting_structure": "a calculated one from the Open Quantum Materials Database"}, "ground_state": {"method": "r²SCAN", "program": "our DFT code", "energy_above_hull_meV_per_atom": 0, "magnetic_order": "none"}, "notes_on_the_results": {"notes": ["VASP then ran HSE06 on two of the defect's structures and on the perfect cell, with the atoms held. Those are the states that were stable in r²SCAN or might become so, and the hybrid hasn't tested any other charge. The valence-band top is the perfect cell's highest level, moved by r²SCAN's step from its k-point to the true top, and the gap of 4.4 eV is HSE06's by our DFT code.", "As the Fermi level rises through the gap, the defect's charge goes from +2 to +1, then 0. (+2/+1) lies 3.78 eV above the valence-band top and 0.64 eV below the conduction-band bottom. (+1/0) isn't settled: at a charge of 0, a further electron may well be held like the one before it, but this method can't show by how much. It isn't known whether the defect can turn negative.", "Counting from the valence-band top, the study from r²SCAN's energies, in the same gap, has (+2/+1) at 3.73 eV; (+1/0) not settled. That study's energy at a charge of +1 isn't plain r²SCAN's, whose self-interaction tends to spread a carrier. The trapped electron's energy is taken from its orbital, as calculated in the same structure without that carrier.", "At a charge of +2, it has 6 O at 2.10 Å. At a charge of +1, with one unpaired electron and 89% of the atoms' spin on two Ti, it has 6 O at 2.08 to 2.14 Å.", "With self-interaction taken out, the study in r²SCAN traps an electron 0.69 eV from the conduction-band bottom, at a charge of +1. Methods can differ by half an eV or more on such a carrier, even on one structure.", "The remaining notes are on the crystal's structure and ground state.", "Learned potentials relaxed some other structures of this formula and put them higher, and DFT didn't calculate them, so one may still be lower."]}, "run_times": {"this_property": ["Our DFT code, r²SCAN single point (52 atoms, 3×3×3 k-mesh): 46 s on 4 vCPUs (Intel Xeon Platinum 8259CL).", "Our DFT code, HSE06 single point with band energies (52 atoms, 3×3×3 k-mesh, bands at 1 k-point): 3.3 min on 32 vCPUs (AMD EPYC).", "Our DFT code, r²SCAN single point with band energies (52 atoms, 32 k-points, bands at 4 k-points): 13 s on 16 vCPUs (AMD EPYC).", "Our DFT code, r²SCAN DFPT Γ-point phonons, permittivity and Born charges with their ground state (52 atoms, 3×3×3 k-mesh, further k-points of its own for the field's response): 6.8 min on 4 vCPUs (AMD EPYC 9R45).", "pydefect, finite-size charge corrections, 10 runs: 2 to 4 s each on 4 vCPUs (AMD EPYC), summing to 29 s.", "Its runs, timed or not, include those on the perfect crystal, and the semilocal search for the defect's structures."]}}